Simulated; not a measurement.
{"formula": "SrCu2Ga3", "space_group": "P6/mmm", "property": "plasma frequency and Fermi velocity", "method": {"name": "r²SCAN", "program": "The DFT code and BoltzTraP2 26.3.1", "known_error": "In our tests on 28 metals, its plasma frequencies missed the measured ones by 13% in the median and were mostly too high, most of all in the magnets Fe and FeSn, at 1.7 and 2.6 times the measured."}, "notes": ["BoltzTraP2 interpolated the bands from 1037 irreducible k-points. The sums over the Fermi surface are at 300 K, without spin–orbit coupling. The plasma frequency is Drude's, unscreened. All electrons are taken to have one mean free path λ, which isn't calculated. Correlations that make electrons heavier are left out."], "caution": "The crystal's structure or ground state is in some doubt; see the notes after the results.", "values": {"plasma_frequency_eV": 6.1, "rms_fermi_velocity_1e5_m_per_s": 9.71, "resistivity_times_mean_free_path_1e-16_ohm_m2": 13.2, "lowest_plasma_frequency_eV": 6.08, "highest_plasma_frequency_eV": 6.11, "resistivity_times_mean_free_path_along_best_axis_1e-16_ohm_m2": 13.2, "resistivity_times_mean_free_path_along_worst_axis_1e-16_ohm_m2": 13.3}, "structure": {"cell": {"a": 5.452, "c": 4.085}, "sites": [["Sr", "1a", 0, 0, 0], ["Cu", "2c", "1/3", "2/3", 0], ["Ga", "3g", 0.5, 0, 0.5]], "relaxed_in": "r²SCAN", "starting_structure": "a calculated one from the Alexandria database"}, "ground_state": {"method": "r²SCAN", "program": "dft", "energy_above_hull_meV_per_atom": 43, "magnetic_order": "none"}, "notes_on_the_results": {"notes": ["The plasma frequency is 6.11 eV in the ab plane and 6.08 along c, with a root mean square of 6.10. On their own k-mesh, these sums have 0.26 states per eV and atom at the Fermi level.", "The resistivity times λ is 13.2 × 10⁻¹⁶ Ω m² in the ab plane and 13.3 along c, with a harmonic mean of 13.2.", "The remaining notes are on the crystal's structure and ground state.", "Another structure of this formula, one from OQMD in space group Cmcm, lies 43 meV per atom below the crystal."]}, "run_times": {"this_property": ["r²SCAN single point with band energies, 5 runs (6 atoms, 490 k-points): from 11 s (bands at 171 k-points) to 32 s (bands at 320 k-points) on 4 vCPUs, summing to 1.8 min.", "r²SCAN single point with band energies, 2 runs (6 atoms, 490 k-points): 5 s (bands at 396 k-points) and 10 s (bands at 1,037 k-points) on 16 vCPUs (AMD EPYC).", "BoltzTraP2, band interpolation and Boltzmann transport, 4 runs (6 atoms): from 12 s (5 bands, 396 irreducible k-points) to 22 s (6 bands, 84 irreducible k-points) on 4 vCPUs (Intel Xeon), summing to 64 s.", "Together these used 15 vCPU-minutes."]}}